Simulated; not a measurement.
{"material": "amorphous SiO₂/largely crystalline HfO₂ with an oxide layer of 50% Bi and 50% Rb", "family": "dipole layers between amorphous silica and largely crystalline hafnia", "design": {"dopant": "Rb", "codopant": "Bi", "share": 50}, "added_cations_1e14_per_cm2": {"Bi": 3.63, "Rb": 3.63}, "method": "Learned potentials made this structure. NEP89 quenched the two films, and PET-MAD relaxed them, and then, with every mass set to 25 u, melted the middle of the stack at 5000 K, held it at 3200 K for 4.5 ps, cooled it to 1400 K in 9 ps and then to 100 K, and relaxed it. r²SCAN at 500 eV (PAW, Γ point, dipole correction) then relaxed it for up to 12 steps, towards 0.12 eV/Å. Atoms tagged 0 stayed where the potentials put them, and those tagged 2 moved as one body. The undoped stacks' and crystalline oxides' values were calculated beforehand in the DFT code, with the same PAW files. A threshold shift is the vacuum step of a blank, which is the same stack with a layer of HfO₂, less this stack's.", "check_against_measurements": "This method missed its check: for six elements, differences between mean shifts were 0.32 V off, where 0.25 was allowed and predicting no change gives 0.44. That supports a large change's direction, and not its size. The other quantities are unchecked. No measured shift was compared for Bi. No measured shift was compared for Rb.", "limits": "There is no silicon channel, gate metal or fixed charge, and the layer was put at the interface by hand. The potentials have no explicit long-range electrostatics. PET-MAD's energies favour large dipoles more than r²SCAN's do, so it probably exaggerates differences between layers. The slab's free faces can set its gap. The melt's height is fixed by an assumed volume for each oxide, which the added thickness mostly repeats.", "note": "This is one small glass. Its step scatters from glass to glass by 0.6 to 1.2 V, depending on the layer, so only the mean of many is a prediction. A state's shares are as the DFT code divides it among the atoms, and another division would give other shares.", "zero_of_the_shifts": "The blank only adds HfO₂ to HfO₂, which should shift nothing, yet its vacuum step lies 0.26 ± 0.05 V from that of the stack with no layer, for an unknown cause. So the zero of these shifts is unsure by about that much, and those from the blank were mostly more negative than the measured ones.", "threshold_shift_of_all_cells_V": {"mean": -1.422, "standard_error": 0.084, "cells": 125, "mean_from_the_stack_with_no_layer": -1.171}, "r2SCAN": {"vacuum_step_hafnia_less_silica_eV": -1.232, "slab_gap_eV": 3.176, "highest_filled_state_shares": {"O": 0.79, "Si": 0.0, "Hf": 0.05, "Rb": 0.0, "Bi": 0.16}, "lowest_empty_state_shares": {"O": 0.4, "Si": 0.0, "Hf": 0.08, "Rb": 0.04, "Bi": 0.47}, "threshold_shift_V": 0.684, "largest_force_left_eV_per_angstrom": 0.099, "dopants": {"Bi": {"effective_coordination_number": 3.76, "oxygen_bond_angstrom": 2.181, "share_of_its_oxygens_on_Si": 0.13, "share_of_its_oxygens_on_Hf": 0.8}, "Rb": {"effective_coordination_number": 6.76, "oxygen_bond_angstrom": 3.057, "share_of_its_oxygens_on_Si": 0.59, "share_of_its_oxygens_on_Hf": 0.45}}, "Si_O_Si_bridges": 47, "oxygens_on_one_Si": 4, "O_O_bonds": 0}, "structure_from_the_learned_potentials": {"cell_angstrom": [10.5, 10.5, 29.0], "elements": "O O Si Si O O O O O Si O O O Si Si Si O O Si O Si O O Si O Si O Si O O O O O O O Si Si O Si O Si Si Si O O O Si Si O Si O O O O Si O O Si O O O O O O Si O O O O O Si O Hf O O O O Hf Hf Hf O O O O O Hf O Hf O Hf O O O O Hf Hf O O Hf O O O Hf Hf Hf O O O O Hf O O Hf O O Hf Hf O O O O O O O O Hf O Hf O O O O Hf O O O Hf Hf O Hf O O Hf O O O Rb Rb O Bi O O Rb O Rb O O Bi Bi Bi", "tags": "0101110001010011111010110011101101100000001000010100000110111011010100112212122211112121211122221212111212221122211211221221111211121221222112121111111111111111", "positions_angstrom": [[4.548, 9.423, 6.056], [9.815, 3.382, 9.172], [1.286, 8.733, 8.665], [0.355, 2.204, 9.606], [3.942, 1.453, 13.08], [3.664, 0.759, 10.462], [8.358, 1.677, 8.226], [8.595, 7.397, 7.52], [8.01, 4.345, 7.332], [4.747, 6.524, 9.989], [7.079, 8.586, 5.567], [10.353, 0.962, 10.528], [4.397, 6.359, 8.443], [4.321, 5.8, 6.947], [5.604, 8.505, 11.719], [3.528, 0.315, 12.025], [8.939, 8.422, 10.107], [7.759, 4.613, 11.777], [9.02, 5.472, 11.274], [0.946, 1.65, 8.208], [9.346, 7.306, 9.008], [2.76, 8.645, 7.978], [5.94, 1.441, 9.464], [3.826, 4.394, 11.528], [8.089, 6.135, 5.34], [7.242, 4.876, 5.987], [7.06, 9.161, 11.515], [4.376, 1.919, 9.57], [4.484, 9.52, 12.392], [6.336, 0.711, 5.084], [6.044, 5.79, 10.591], [4.862, 8.104, 10.319], [6.229, 2.314, 7.124], [5.789, 7.169, 12.653], [2.483, 4.218, 12.463], [0.662, 1.818, 6.598], [0.393, 9.435, 5.99], [3.767, 2.085, 8.058], [6.037, 2.273, 5.526], [2.039, 2.406, 6.022], [8.977, 3.139, 7.795], [6.831, 1.205, 8.124], [0.624, 10.236, 11.254], [0.237, 0.528, 5.692], [6.647, 10.227, 7.503], [4.456, 2.57, 5.385], [3.451, 2.866, 6.641], [8.602, 8.556, 11.86], [1.895, 8.942, 5.549], [1.0, 3.603, 12.075], [9.952, 2.892, 6.513], [6.951, 3.549, 5.015], [3.434, 4.455, 6.923], [9.718, 8.455, 5.397], [8.378, 7.651, 5.932], [4.178, 3.304, 10.388], [1.369, 2.936, 10.629], [3.227, 8.516, 6.404], [10.039, 9.43, 12.124], [10.427, 4.801, 11.8], [1.905, 0.012, 12.262], [3.613, 6.975, 6.076], [5.05, 4.503, 12.581], [3.496, 5.835, 10.818], [6.135, 9.835, 6.006], [9.03, 5.862, 9.706], [0.512, 7.299, 8.842], [8.924, 6.884, 12.143], [0.296, 9.447, 7.604], [5.799, 5.492, 6.38], [6.352, 5.512, 12.302], [1.4, 9.376, 10.118], [1.434, 0.218, 22.456], [5.269, 8.972, 21.976], [6.221, 9.041, 18.262], [0.066, 0.222, 23.928], [0.875, 7.193, 20.19], [9.271, 1.967, 23.556], [1.434, 7.218, 22.454], [9.271, 8.966, 23.558], [1.136, 2.261, 18.172], [6.243, 5.416, 18.225], [1.174, 0.223, 20.339], [3.745, 7.212, 20.052], [5.314, 7.221, 23.935], [7.349, 7.274, 18.308], [8.126, 0.217, 23.984], [4.999, 5.509, 19.899], [2.546, 1.968, 22.172], [10.382, 5.332, 19.874], [2.481, 6.935, 16.347], [0.964, 5.331, 18.152], [0.067, 7.221, 23.929], [8.126, 3.718, 23.983], [4.019, 8.966, 23.56], [6.683, 7.218, 22.461], [6.983, 5.453, 13.893], [0.019, 5.474, 21.971], [8.1, 6.929, 14.547], [7.794, 1.968, 22.172], [7.969, 0.245, 16.551], [8.713, 5.876, 18.978], [7.652, 3.917, 18.563], [1.434, 3.718, 22.455], [4.922, 8.996, 19.835], [8.126, 7.217, 23.985], [5.315, 0.22, 23.933], [7.795, 5.469, 22.172], [9.911, 6.364, 15.139], [5.173, 1.942, 19.816], [7.797, 8.967, 22.172], [5.315, 3.72, 23.935], [4.018, 5.467, 23.561], [9.264, 3.506, 19.734], [1.282, 3.772, 20.307], [4.019, 1.967, 23.562], [7.625, 0.086, 18.378], [9.361, 0.513, 19.36], [0.02, 8.972, 21.972], [5.268, 5.473, 21.977], [6.358, 7.204, 20.24], [0.066, 3.719, 23.927], [2.874, 3.719, 23.983], [6.764, 2.056, 18.443], [2.784, 3.94, 16.337], [0.104, 1.976, 19.859], [6.466, 3.831, 20.343], [6.684, 0.217, 22.461], [8.669, 3.989, 16.82], [8.71, 8.648, 18.894], [0.992, 8.841, 18.175], [2.874, 0.218, 23.983], [2.363, 7.316, 18.401], [0.019, 1.973, 21.97], [2.548, 8.968, 22.168], [2.441, 0.462, 15.694], [9.27, 5.468, 23.557], [6.682, 3.718, 22.461], [5.268, 1.973, 21.977], [2.63, 3.637, 18.48], [3.931, 2.128, 18.107], [2.873, 7.218, 23.982], [10.413, 9.145, 19.797], [2.546, 5.468, 22.17], [6.444, 0.208, 20.331], [7.338, 7.347, 16.314], [7.85, 2.669, 14.282], [5.68, 9.667, 15.323], [8.258, 8.645, 13.603], [2.584, 0.272, 17.93], [3.674, 8.79, 18.11], [3.954, 3.716, 20.045], [1.578, 7.189, 12.57], [3.65, 5.512, 18.238], [10.291, 9.565, 15.54], [3.967, 0.266, 19.878], [0.58, 2.67, 13.314], [0.052, 4.684, 16.191], [2.541, 2.189, 14.565], [4.021, 5.61, 16.13]]}, "structure_after_r2SCAN": {"cell_angstrom": [10.5, 10.5, 29.0], "elements": "O O Si Si O O O O O Si O O O Si Si Si O O Si O Si O O Si O Si O Si O O O O O O O Si Si O Si O Si Si Si O O O Si Si O Si O O O O Si O O Si O O O O O O Si O O O O O Si O Hf O O O O Hf Hf Hf O O O O O Hf O Hf O Hf O O O O Hf Hf O O Hf O O O Hf Hf Hf O O O O Hf O O Hf O O Hf Hf O O O O O O O O Hf O Hf O O O O Hf O O O Hf Hf O Hf O O Hf O O O Rb Rb O Bi O O Rb O Rb O O Bi Bi Bi", "tags": "0101110001010011111010110011101101100000001000010100000110111011010100112212122211112121211122221212111212221122211211221221111211121221222112121111111111111111", "positions_angstrom": [[4.548, 9.423, 6.056], [9.812, 3.413, 9.159], [1.286, 8.733, 8.665], [0.382, 2.269, 9.588], [3.986, 1.614, 12.952], [3.609, 0.885, 10.408], [8.358, 1.677, 8.226], [8.595, 7.397, 7.52], [8.01, 4.345, 7.332], [4.779, 6.657, 9.949], [7.079, 8.586, 5.567], [10.399, 1.052, 10.542], [4.397, 6.359, 8.443], [4.321, 5.8, 6.947], [5.626, 8.675, 11.588], [3.528, 0.441, 11.966], [8.966, 8.502, 10.014], [7.742, 4.73, 11.794], [9.008, 5.57, 11.285], [0.946, 1.65, 8.208], [9.356, 7.326, 8.984], [2.76, 8.645, 7.978], [5.946, 1.479, 9.465], [3.876, 4.548, 11.45], [8.089, 6.135, 5.34], [7.242, 4.876, 5.987], [7.072, 9.314, 11.299], [4.398, 2.009, 9.556], [4.518, 9.673, 12.289], [6.336, 0.711, 5.084], [6.084, 5.937, 10.557], [4.888, 8.247, 10.194], [6.229, 2.314, 7.124], [5.784, 7.362, 12.556], [2.516, 4.388, 12.354], [0.662, 1.818, 6.598], [0.393, 9.435, 5.99], [3.767, 2.085, 8.058], [6.037, 2.273, 5.526], [2.039, 2.406, 6.022], [8.977, 3.139, 7.795], [6.831, 1.205, 8.124], [0.679, 10.304, 11.21], [0.237, 0.528, 5.692], [6.647, 10.227, 7.503], [4.456, 2.57, 5.385], [3.451, 2.866, 6.641], [8.598, 8.698, 11.722], [1.895, 8.942, 5.549], [1.048, 3.739, 12.008], [9.952, 2.892, 6.513], [6.951, 3.549, 5.015], [3.434, 4.455, 6.923], [9.718, 8.455, 5.397], [8.378, 7.651, 5.932], [4.24, 3.437, 10.329], [1.391, 3.061, 10.568], [3.227, 8.516, 6.404], [10.082, 9.477, 12.026], [10.408, 4.889, 11.827], [1.935, 0.078, 12.236], [3.613, 6.975, 6.076], [5.06, 4.674, 12.552], [3.533, 6.004, 10.797], [6.135, 9.835, 6.006], [9.027, 5.908, 9.712], [0.512, 7.299, 8.842], [8.875, 7.019, 12.082], [0.296, 9.447, 7.604], [5.799, 5.492, 6.38], [6.361, 5.692, 12.274], [1.434, 9.434, 10.081], [1.405, 0.984, 22.048], [5.24, 9.738, 21.569], [6.205, 9.766, 17.884], [0.036, 0.987, 23.521], [0.872, 7.943, 19.779], [9.242, 2.733, 23.149], [1.404, 7.984, 22.047], [9.242, 9.732, 23.151], [1.057, 3.083, 17.733], [6.198, 6.149, 17.844], [1.132, 0.985, 19.941], [3.73, 7.984, 19.624], [5.285, 7.987, 23.527], [7.344, 8.009, 17.997], [8.097, 0.983, 23.577], [4.962, 6.251, 19.514], [2.517, 2.734, 21.765], [10.392, 6.092, 19.457], [2.713, 7.714, 15.914], [0.934, 6.048, 17.705], [0.037, 7.986, 23.522], [8.096, 4.484, 23.576], [3.989, 9.732, 23.152], [6.653, 7.984, 22.053], [6.972, 5.717, 13.862], [-0.011, 6.239, 21.564], [8.118, 7.24, 14.39], [7.765, 2.734, 21.765], [7.871, 0.914, 16.125], [8.69, 6.607, 18.616], [7.628, 4.667, 18.2], [1.404, 4.484, 22.048], [4.907, 9.763, 19.451], [8.096, 7.983, 23.578], [5.285, 0.986, 23.526], [7.766, 6.235, 21.764], [9.999, 6.837, 14.902], [5.145, 2.697, 19.409], [7.767, 9.733, 21.765], [5.285, 4.486, 23.527], [3.989, 6.233, 23.153], [9.243, 4.264, 19.361], [1.272, 4.528, 19.898], [3.99, 2.732, 23.154], [7.6, 0.83, 17.968], [9.391, 1.27, 18.83], [-0.01, 9.738, 21.565], [5.239, 6.238, 21.57], [6.332, 7.949, 19.865], [0.036, 4.485, 23.52], [2.844, 4.484, 23.576], [6.738, 2.804, 18.04], [2.764, 4.721, 15.967], [0.065, 2.739, 19.441], [6.436, 4.581, 19.951], [6.654, 0.983, 22.054], [8.632, 4.648, 16.468], [8.688, 9.406, 18.538], [0.966, 9.55, 17.746], [2.845, 0.983, 23.576], [2.398, 8.069, 17.933], [-0.011, 2.738, 21.563], [2.518, 9.734, 21.761], [2.417, 0.901, 15.434], [9.241, 6.234, 23.15], [6.653, 4.484, 22.053], [5.238, 2.739, 21.569], [2.609, 4.39, 18.085], [3.89, 2.857, 17.696], [2.844, 7.983, 23.575], [10.413, 9.888, 19.378], [2.517, 6.234, 21.763], [6.445, 0.967, 19.919], [7.307, 7.932, 16.023], [7.627, 2.937, 14.192], [5.536, 10.058, 15.092], [8.199, 8.914, 13.401], [2.505, 0.986, 17.614], [3.65, 9.61, 17.723], [3.931, 4.452, 19.659], [1.652, 7.396, 12.805], [3.623, 6.245, 17.875], [10.212, 10.226, 15.074], [3.958, 1.028, 19.547], [0.787, 2.794, 13.29], [0.086, 5.091, 15.858], [2.768, 2.634, 14.398], [4.166, 6.256, 15.776]]}, "run_times": ["melt and quench of 2 cells with the learned potential PET-MAD, 64 runs (160 atoms): 1,852 to 6,949 s each on 4 vCPUs (AMD EPYC, Intel Xeon).", "r²SCAN relaxation, 125 runs (160 atoms): 99 to 931 s each on 16 vCPUs (AMD EPYC, Intel Xeon).", "HSE06 single point, 3 runs (160 atoms): 389 to 431 s each on 16 vCPUs (AMD EPYC)."]}